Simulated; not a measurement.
{"film": "amorphous In–Ga oxide (In:Ga = 2:1)", "defect": "one added H", "method": "Plane-wave PAW DFT in VASP 6.6.1, with the potentials In_d, Ga_d_GW, Zn, O and H, at 450 eV, in a periodic amorphous cell of about 72 metal atoms, made self-consistent at the one k-point (¼, ¼, ¼). Each run begins with a rough one in PBEsol, which in a charged cell gives a BRMIX warning, as it starts from neutral atoms. Every run is a single point at a structure that r²SCAN relaxed in our DFT code, in a cell that a learned potential had quenched. A defect's structure is a minimum from a search about one site. It needn't be the lowest there, nor its charge the stable one. The cell has one defect for about 100 O, and a uniform background cancels any charge. Its O are matched to the perfect film's by the least movement, which also names any vacant site, and a distance from the defect is from the nearest of that site and its H. The O K edge is the absorption of X-rays by one O's 1s electron, in the dipole approximation, as the mean of three polarisations. The cell is made self-consistent, without spin, with a whole 1s electron or half of one taken from that O and from the cell, in the meta-GGA r²SCAN or LAK. With that density held, the empty levels are found at four special k-points. A line's energy is its level, plus the cost in total energy of the whole hole in the same functional, plus one constant for each method, which puts crystalline ZnO's highest peak at 537.6 eV, the median of seven published spectra, which span 1.1 eV. Lines are Gaussians, 1 eV wide at half height, and there are no vibrations or excitations of a second electron. Everything is for 528 to 548 eV. The edge is where the cross-section first reaches 0.25 Mb, the mean energy is weighted by it, and a peak is a maximum that stands out by 3% of the highest. An initial-state shift is the depth of r²SCAN's 1s level with no hole, less the mean in the perfect cell. For that, the levels of the half of the atoms that lie furthest from the defect are aligned with the perfect cell's. The O is the hydroxyl's, or at a vacancy the one within 4 Å whose level the vacancy changes most, up or down. It's compared with the O at the same site of the perfect film. A film's spectrum would be the mean over all its O. The initial-state shifts aren't corrected for the charged defect's periodic images or background. In, Ga and Zn count as bonded to O within 2.65, 2.35 and 2.5 Å, and to H within 2.45, 2.2 and 2.25, and H to O within 1.3.", "film's_making": "The film is modelled by 8 cubic, periodic and stoichiometric cells of 180 atoms, with no surface and no hydrogen of their own. A learned potential cooled each from a melt, at 10 K/ps from 1,900 to 700 K, at no pressure. r²SCAN relaxed the cells to zero pressure, though a cube keeps a shear stress of about 1 GPa, and aged them: it put a vacancy (neutral, and +2) or a proton at each O, or a hydride beside each metal atom, relaxed, undid that and relaxed again, and kept any form that was over 0.04 eV lower with no O–O or metal–metal bond. A wider search can still find lower ones. A sputtered or ALD film isn't made so, and its structure may differ.", "known_errors": "At three sites in r²SCAN with a whole hole, a 3×3×3 mesh in place of the four k-points changed the cross-section by 1% on average, and moved the edge and peaks by at most 0.1 eV, though a faint peak can come or go. No larger cell was tried, and no second code has repeated a spectrum.", "lab_check": "Six measured peaks of crystalline β-Ga₂O₃, In₂O₃ and Mg(OH)₂ were compared with our nearest ones. On the scale that we had fixed beforehand, from the highest peaks of ZnO and MgO, r²SCAN's with a whole hole were 1.0 eV off on average, or 30% of the peaks' spacing, which misses our bar of 15%. That matched different peaks of MgO, so after seeing the spectra we set the scale here on ZnO alone. On it the miss is 0.5 eV (15%) with a whole hole in either functional, which is no fresh test. Half a hole does as well on the oxides, but gives no separate first peak in the hydroxide. The heights weren't checked, and we found no measured spectrum of a film like these or of a defect.", "series": "O K edges: added H atoms in amorphous In–Ga oxide (In:Ga = 2:1)", "cell": {"name": "cell 3, site 124", "atoms_with_no_defect": "In48 Ga24 O108", "side_Å": 13.19, "film's_density_g/cm³": 6.44}, "charge": "+1", "hydrogen_is": "a hydroxyl", "atoms_within_4_Å_of_the_defect_or_described_below,_by_their_numbers_in_this_cell,_xyz_in_Å": "H 180: 0.00 0.00 0.00; O 173: -0.44 -0.72 -0.58; O 124: 0.33 1.20 0.91; O 100: 0.99 -1.29 1.81; In 3: -1.28 0.62 -2.11; In 11: -1.06 -1.91 1.45; In 17: 0.88 -1.81 -1.91; Ga 49: 0.61 0.50 2.68; O 77: 3.10 0.07 -0.21; In 29: -0.81 2.91 0.74; O 88: -2.00 2.24 -0.92; Ga 51: 2.72 -1.45 0.80; In 24: 2.43 1.92 0.74; O 106: -1.22 -0.30 2.95; O 160: 0.49 1.59 -2.76; O 150: 1.93 -2.72 -0.30; O 115: -3.02 -1.14 1.08; O 139: -0.50 -0.88 -3.46; O 132: -3.25 -0.33 -1.81; O 111: 2.55 1.06 2.60; O 147: 2.22 -0.56 -3.02; O 163: 1.19 3.68 0.24; O 98: -0.89 -3.79 0.43; In 34: -3.09 0.48 2.45", "O": "atom 173", "is": "a hydroxyl's O", "neighbours_(and_how_many_O_each_metal_has)": "In at 2.17 Å (6 O), In at 2.20 Å (6 O), In at 2.44 Å (6 O); H at 1.020 Å", "from_the_defect_Å": 1.02, "in_the_perfect_film": "In at 2.09 Å (6 O), In at 2.12 Å (6 O), In at 2.16 Å (6 O)", "moved_from_there_Å": 0.52, "initial-state_shift_in_r²SCAN_eV": 0.69, "of_which_the_change_from_the_perfect_film_eV": 1.32, "absorption_in_the_perfect_film": {"cross-section_in_Mb_at_every_0.5_eV_from_528_eV": {"r²SCAN, whole hole": "0.00 0.00 0.00 0.01 0.02 0.08 0.18 0.37 0.68 1.00 1.18 1.02 0.67 0.39 0.30 0.37 0.45 0.55 0.67 0.67 0.65 0.70 0.71 0.71 0.66 0.59 0.53 0.48 0.41 0.39 0.39 0.38 0.36 0.35 0.31 0.30 0.29 0.31 0.35 0.39 0.41", "r²SCAN, half a hole": "0.00 0.00 0.01 0.02 0.06 0.12 0.21 0.36 0.63 1.02 1.32 1.24 0.82 0.46 0.40 0.45 0.54 0.65 0.72 0.70 0.74 0.81 0.86 0.88 0.84 0.78 0.71 0.59 0.51 0.48 0.47 0.46 0.43 0.40 0.37 0.34 0.33 0.36 0.39 0.43 0.48", "LAK, whole hole": "0.00 0.00 0.00 0.01 0.03 0.08 0.19 0.40 0.70 0.97 1.14 1.00 0.67 0.39 0.31 0.36 0.43 0.53 0.64 0.65 0.63 0.67 0.67 0.67 0.64 0.58 0.54 0.49 0.42 0.39 0.40 0.38 0.35 0.33 0.29 0.29 0.29 0.31 0.36 0.39 0.41"}, "peaks_in_eV_(and_Mb)": {"r²SCAN, whole hole": "533.0 (1.18), 537.2 (0.69), 539.1 (0.71)", "r²SCAN, half a hole": "533.1 (1.34), 539.4 (0.88)", "LAK, whole hole": "533.0 (1.15), 538.9 (0.67)"}, "edge_eV": {"r²SCAN, whole hole": 531.23, "r²SCAN, half a hole": 531.17, "LAK, whole hole": 531.18}, "mean_energy_eV": {"r²SCAN, whole hole": 538.3, "r²SCAN, half a hole": 538.39, "LAK, whole hole": 538.29}}, "absorption_with_the_defect": {"cross-section_in_Mb_at_every_0.5_eV_from_528_eV": {"r²SCAN, whole hole": "0.00 0.00 0.00 0.00 0.00 0.00 0.00 0.01 0.03 0.10 0.22 0.44 0.73 0.95 0.91 0.69 0.49 0.44 0.59 0.73 0.76 0.87 1.18 1.52 1.55 1.20 0.84 0.58 0.48 0.45 0.42 0.36 0.31 0.27 0.25 0.24 0.23 0.22 0.24 0.27 0.30", "r²SCAN, half a hole": "0.00 0.00 0.00 0.00 0.00 0.00 0.01 0.03 0.07 0.13 0.23 0.39 0.67 0.95 1.00 0.81 0.53 0.44 0.53 0.57 0.61 0.73 0.85 1.01 1.25 1.44 1.46 1.20 0.93 0.85 0.75 0.58 0.47 0.41 0.38 0.35 0.30 0.29 0.30 0.32 0.34", "LAK, whole hole": "0.00 0.00 0.00 0.00 0.00 0.00 0.00 0.01 0.03 0.08 0.20 0.40 0.67 0.90 0.94 0.76 0.55 0.46 0.57 0.73 0.75 0.82 1.13 1.46 1.51 1.19 0.84 0.58 0.46 0.44 0.41 0.37 0.31 0.28 0.26 0.25 0.23 0.22 0.24 0.26 0.29"}, "peaks_in_eV_(and_Mb)": {"r²SCAN, whole hole": "534.7 (0.97), 539.8 (1.59)", "r²SCAN, half a hole": "534.8 (1.01), 540.8 (1.49)", "LAK, whole hole": "534.8 (0.96), 539.8 (1.54)"}, "edge_eV": {"r²SCAN, whole hole": 533.08, "r²SCAN, half a hole": 533.08, "LAK, whole hole": 533.16}, "mean_energy_eV": {"r²SCAN, whole hole": 539.21, "r²SCAN, half a hole": 539.76, "LAK, whole hole": 539.23}}, "change_from_the_perfect_film_eV": {"edge": {"r²SCAN, whole hole": 1.85, "r²SCAN, half a hole": 1.91, "LAK, whole hole": 1.98}, "mean energy": {"r²SCAN, whole hole": 0.91, "r²SCAN, half a hole": 1.37, "LAK, whole hole": 0.94}}, "run_times": ["r²SCAN ground state, with core levels and field gradients, in VASP, 2 runs (180 to 181 atoms): 1,087 to 1,109 s each on 16 vCPUs (AMD EPYC).", "r²SCAN single point with a core hole, and its absorption at that density, in VASP, 2 runs (180 to 181 atoms): 2,461 to 3,298 s each on 16 vCPUs (AMD EPYC).", "r²SCAN single point with half a core hole, and its absorption at that density, in VASP, 2 runs (180 to 181 atoms): 3,116 to 3,620 s each on 16 vCPUs (AMD EPYC).", "LAK single point with a core hole, and its absorption at that density, in VASP, 2 runs (180 to 181 atoms): 3,302 to 3,587 s each on 16 vCPUs (AMD EPYC, Intel Xeon).", "LAK ground state, with core levels and field gradients, in VASP, 2 runs (180 to 181 atoms): 911 to 1,171 s each on 16 vCPUs (AMD EPYC)."]}